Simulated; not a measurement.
{"formula": "C9H7N5", "space_group": "P-1", "property": "band gap under pressure", "method": {"name": "r²SCAN+rVV10, from cells of slightly less and more volume with the shape and atoms relaxed, at 0 K", "program": "dft", "known_error": "In our tests of r²SCAN on nine mostly stiff crystals without moments, the gap's dE/d ln V was on average 1.0 eV from the measured one and its dE/dP 7 meV per GPa, though a soft crystal's error per GPa can be many times that."}, "notes": ["Its molecules, chains or layers are only weakly bound to one another, so the modulus, and any slope per GPa, is rough.", "The remaining notes are on the crystal's structure and ground state.", "In a crystal of molecules, the gap in r²SCAN+rVV10 was typically 35 to 45% narrower than by G₀W₀ in our tests."], "values": {"gap_slope_with_pressure_meV_per_GPa": -117, "gap_slope_with_log_volume_eV": 1.48, "least_direct_gap_slope_with_log_volume_eV": 1.73, "hydrostatic_bulk_modulus_GPa": 12.6}, "structure": {"cell": {"a": 5.673, "b": 7.107, "c": 11.069, "alpha": 78.58, "beta": 77.75, "gamma": 73.15}, "sites": [["C", "2i", 0.0644, 0.2613, 0.1424], ["C", "2i", 0.097, 0.5107, 0.2517], ["C", "2i", 0.1338, 0.3718, 0.7759], ["C", "2i", 0.1681, 0.6216, 0.8853], ["C", "2i", 0.1697, 0.0763, 0.0969], ["C", "2i", 0.1972, 0.3272, 0.2113], ["C", "2i", 0.2429, 0.1737, 0.7299], ["C", "2i", 0.2659, 0.4388, 0.844], ["C", "2i", 0.2559, 0.7807, 0.5071], ["H", "2i", 0.0658, 0.7752, 0.5448], ["H", "2i", 0.0995, 0.1202, 0.7061], ["H", "2i", 0.2001, 0.5628, 0.3043], ["H", "2i", 0.2653, 0.6741, 0.9407], ["H", "2i", 0.3394, 0.0638, 0.799], ["H", "2i", 0.3764, 0.237, 0.2336], ["H", "2i", 0.4443, 0.3458, 0.8662], ["N", "2i", 0.2551, 0.9262, 0.0591], ["N", "2i", 0.3384, 0.8177, 0.3854], ["N", "2i", 0.3618, 0.23, 0.5036], ["N", "2i", 0.4254, 0.1901, 0.6158], ["N", "2i", 0.4357, 0.7516, 0.5762]], "relaxed_in": "r²SCAN+rVV10", "starting_structure": "a measured one from the Crystallography Open Database"}, "ground_state": {"method": "r²SCAN+rVV10", "program": "dft", "energy_above_hull_meV_per_atom": 303, "band_gap_eV": 3.88, "magnetic_order": "none"}, "notes_on_the_results": {"notes": ["With 2% less and more volume (steps of 0.02 in ln V), and the shape and atoms relaxed, the pressure changes by +0.28 and −0.23 GPa, which is a bulk modulus of 12.6 GPa. Each 1% of volume changes a by 0.22%, b by 0.54% and c by 0.23%, and the angles too.", "The r²SCAN+rVV10 gap changes by −30 meV when squeezed and by +29 meV when stretched, so dE/d ln V is 1.48 eV and dE/dP is −117.2 meV per GPa.", "The least direct gap changes by −35 meV when squeezed and by +34 meV when stretched, so its dE/d ln V is 1.73 eV and its dE/dP is −137.0 meV per GPa.", "The remaining notes are on the crystal's structure and ground state.", "Its volume ends 8% smaller than in the measured structure from which it began. The calculation leaves out thermal and zero-point expansion."]}, "run_times": {"this_property": ["r²SCAN+rVV10 relaxation in a fixed cell, 9 runs (42 atoms, 112 k-points): from 33 s (1 step) to 2.4 min (11 steps) on 16 vCPUs (Intel Xeon), summing to 12 min.", "r²SCAN+rVV10 single point with band energies, 3 runs (42 atoms, 24 k-points, bands at 43 k-points): 15 to 17 s each on 16 vCPUs (Intel Xeon), summing to 47 s.", "Together these used 3.4 vCPU-hours."]}}